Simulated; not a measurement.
{"formula": "Fr2TcCl6", "space_group": "Fm-3m", "property": "refractive index and optical absorption", "method": {"name": "r²SCAN+rVV10 by independent particles, moved to HSE06's gap, without excitons, local fields, phonons or spin–orbit coupling", "program": "dft", "known_error": "We have no test on magnets, and in our tests on 54 other crystals with direct gaps over 1.2 eV, it missed the refractive index measured below the gap by 3% on average."}, "notes": ["In a magnet one shift for all transitions is crude, and those within an ion's own shell, which colour many such crystals, are missing. Its magnetic order, with its orbitals, has less symmetry than the given structure, and so adds to any difference between polarisations. Domains, or warmth, would average that part out.", "Spin–orbit coupling, which is left out, may change the gap and this spectrum.", "The onsets share the error of HSE06's gap. In our one test on a magnet of a 4d or 5d metal HSE06's gap was about 2 eV wider than the measured one, and in 44 magnetic insulators of 3d metals it missed by 0.7 eV on average.", "The remaining notes are on the crystal's structure and ground state.", "Nearly all the compounds of Fr from which the hull is built are copies of like elements' compounds, so a missing competing phase is likelier than usual.", "Without a U, the gap in r²SCAN+rVV10 of a compound with moments on an open d shell can be several times too narrow.", "r²SCAN+rVV10 can choose the wrong magnetic order, or give one to a crystal that really has none."], "caution": "Some of these results are doubtful; see the notes after them.", "values": {"refractive_index_at_long_wavelengths": 1.87, "electronic_permittivity": 3.49, "refractive_index_at_589_nm": 1.92, "abbe_number": 20, "onset_of_direct_absorption_at_1_per_μm_eV": 3.47, "onset_above_band_gap_eV": 0.16, "onset_of_direct_absorption_at_10_per_μm_eV": 4.27, "direct_absorption_at_589_nm_per_μm": 0, "efficiency_of_an_ideal_solar_cell_0.5_μm_thick_by_direct_absorption_percent": 0.9}, "structure": {"cell": {"a": 10.322}, "sites": [["Fr", "8c", 0.25, 0.25, 0.25], ["Tc", "4a", 0, 0, 0], ["Cl", "24e", 0.2296, 0, 0]], "relaxed_in": "r²SCAN+rVV10", "starting_structure": "a guess, made by putting other elements into another crystal's structure, with its cell estimated from like compounds, by learned potentials and a fit to DFT's volumes"}, "ground_state": {"method": "r²SCAN+rVV10", "program": "dft", "energy_above_hull_meV_per_atom": 0, "magnetic_order": "antiferromagnetic"}, "notes_on_the_results": {"notes": ["Every transition is moved up by 1.18 eV, which makes the least direct gap 3.34 eV, as in HSE06. The band gap in HSE06 is 3.31 eV, and without phonons nothing is absorbed between the two.", "The transition across r²SCAN+rVV10's least direct gap is forbidden or nearly so: its Kane energy 2|p|²/m is under 0.01 eV. The first transition at that point whose mean Kane energy is 1 eV or more lies 2.35 eV higher.", "The polarisations' onsets lie close together: their spread, from where one reaches 1 per μm to where all do, is 0.02 eV.", "Up to 10 eV, the mean ε₂, smoothed by 0.1 eV, has 5 peaks, of which the lowest in energy and the most prominent are 0.47 at 3.6 eV, 4.2 at 4.8 eV, 4.1 at 6.9 eV and 3.1 at 7.7 eV.", "The order of its spins splits polarisations that the given structure makes alike, so the spread of the onsets is unsure, and the birefringence may owe something to that order."]}, "run_times": {"this_property": ["HSE06 single point with band energies (18 atoms, 8 k-points, bands at 5 k-points, spin-polarised): 28 s on 32 vCPUs (Intel Xeon).", "r²SCAN+rVV10 single point with independent-particle optics, 2 runs (18 atoms, 108 k-points, spin-polarised): 43 s (1 k-point for the optics, 45 empty bands) and 9.6 min (106 empty bands, k·p interpolation between the k-points) on 16 vCPUs (Intel Xeon).", "Together these used 3.0 vCPU-hours."]}}